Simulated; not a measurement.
{"material": "amorphous SiO₂/largely crystalline HfO₂ with an oxide layer of 50% B and 50% Lu", "family": "dipole layers between amorphous silica and largely crystalline hafnia", "design": {"dopant": "B", "codopant": "Lu", "share": 50}, "added_cations_1e14_per_cm2": {"B": 3.63, "Lu": 3.63}, "method": "Learned potentials made this structure. NEP89 quenched the two films, and PET-MAD relaxed them, and then, with every mass set to 25 u, melted the middle of the stack at 5000 K, held it at 3200 K for 4.5 ps, cooled it to 1400 K in 9 ps and then to 100 K, and relaxed it. r²SCAN at 500 eV (PAW, Γ point, dipole correction) then relaxed it for up to 12 steps, towards 0.12 eV/Å. Atoms tagged 0 stayed where the potentials put them, and those tagged 2 moved as one body. The undoped stacks' and crystalline oxides' values were calculated beforehand in the DFT code, with the same PAW files. A threshold shift is the vacuum step of a blank, which is the same stack with a layer of HfO₂, less this stack's.", "check_against_measurements": "This method missed its check: for six elements, differences between mean shifts were 0.32 V off, where 0.25 was allowed and predicting no change gives 0.44. That supports a large change's direction, and not its size. The other quantities are unchecked. No measured shift was compared for B. No measured shift was compared for Lu.", "limits": "There is no silicon channel, gate metal or fixed charge, and the layer was put at the interface by hand. The potentials have no explicit long-range electrostatics. PET-MAD's energies favour large dipoles more than r²SCAN's do, so it probably exaggerates differences between layers. The slab's free faces can set its gap. The melt's height is fixed by an assumed volume for each oxide, which the added thickness mostly repeats.", "note": "This is one small glass. Its step scatters from glass to glass by 0.6 to 1.2 V, depending on the layer, so only the mean of many is a prediction. A state's shares are as the DFT code divides it among the atoms, and another division would give other shares.", "zero_of_the_shifts": "The blank only adds HfO₂ to HfO₂, which should shift nothing, yet its vacuum step lies 0.26 ± 0.05 V from that of the stack with no layer, for an unknown cause. So the zero of these shifts is unsure by about that much, and those from the blank were mostly more negative than the measured ones. This layer's mean shift is negative from the blank and positive from the stack with no layer, so the calculation doesn't show which way it moves a threshold.", "threshold_shift_of_all_cells_V": {"mean": -0.141, "standard_error": 0.079, "cells": 125, "mean_from_the_stack_with_no_layer": 0.133}, "r2SCAN": {"vacuum_step_hafnia_less_silica_eV": -2.797, "slab_gap_eV": 3.108, "highest_filled_state_shares": {"Si": 0.03, "O": 0.92, "Hf": 0.0, "Lu": 0.04, "B": 0.0}, "lowest_empty_state_shares": {"Si": 0.0, "O": 0.43, "Hf": 0.57, "Lu": 0.0, "B": 0.0}, "threshold_shift_V": 1.253, "largest_force_left_eV_per_angstrom": 0.07, "dopants": {"B": {"effective_coordination_number": 2.99, "oxygen_bond_angstrom": 1.375, "share_of_its_oxygens_on_Si": 0.2, "share_of_its_oxygens_on_Hf": 0.5}, "Lu": {"effective_coordination_number": 5.25, "oxygen_bond_angstrom": 2.21, "share_of_its_oxygens_on_Si": 0.42, "share_of_its_oxygens_on_Hf": 0.68}}, "Si_O_Si_bridges": 42, "oxygens_on_one_Si": 12, "O_O_bonds": 0}, "structure_from_the_learned_potentials": {"cell_angstrom": [10.5, 10.5, 29.0], "elements": "Si O Si Si Si O O O O Si O O Si O O O O O Si O O Si O O Si Si O Si O Si O O O O Si O O Si O Si O O O Si Si O Si Si Si O Si O O O Si O O O O O O O O Si O O O O O Si O O Hf O Hf O O O O O O Hf O O O Hf Hf O Hf O O Hf Hf Hf O O Hf O Hf O O Hf Hf Hf O Hf O O O Hf O O Hf Hf Hf O O O O O O Hf O O Hf O O O O O O O O O O Hf O O Hf Hf O O O O Lu Lu O O Lu O O Lu B O O B B O B O O O O O", "tags": "00001001110001000001110011011001110110111000011011000011100110111100100022121212221221212222211121112112212222112212212112211122222111111211111111111111111111111111", "positions_angstrom": [[8.664, 9.329, 6.345], [10.185, 8.838, 6.284], [7.684, 6.596, 6.198], [7.259, 2.282, 8.624], [7.958, 8.721, 11.71], [2.057, 10.131, 6.266], [5.978, 1.662, 7.83], [2.308, 5.735, 11.264], [4.262, 6.801, 12.494], [2.788, 2.362, 9.205], [9.453, 3.037, 5.351], [3.985, 9.291, 7.741], [4.941, 5.082, 6.371], [9.909, 9.974, 9.616], [10.035, 4.465, 7.6], [1.264, 8.725, 8.33], [8.048, 9.364, 7.865], [1.68, 3.224, 8.397], [7.469, 8.053, 8.664], [4.149, 9.444, 12.987], [3.639, 7.379, 9.791], [0.815, 0.512, 16.39], [6.226, 5.941, 5.855], [8.746, 0.332, 5.734], [5.224, 4.34, 9.287], [3.816, 6.328, 11.055], [8.416, 2.32, 7.508], [9.168, 0.598, 10.548], [4.168, 3.141, 9.341], [5.539, 1.998, 6.284], [4.389, 0.881, 6.014], [10.456, 5.895, 12.529], [0.496, 7.625, 10.601], [8.044, 1.48, 9.792], [3.386, 0.126, 7.055], [2.326, 2.001, 10.691], [0.277, 5.03, 9.96], [2.026, 5.938, 6.218], [8.336, 10.296, 11.659], [5.204, 9.73, 11.794], [6.721, 3.698, 9.226], [6.88, 1.986, 5.362], [7.811, 8.13, 5.597], [4.512, 8.522, 9.042], [0.859, 4.606, 8.514], [10.384, 1.377, 11.299], [1.456, 0.913, 11.525], [1.22, 8.806, 6.708], [0.746, 6.092, 11.087], [4.951, 5.249, 10.582], [9.922, 4.499, 5.971], [8.8, 5.603, 5.576], [1.813, 5.718, 7.819], [5.887, 7.891, 8.524], [9.04, 1.847, 17.59], [4.402, 3.744, 16.0], [6.408, 8.712, 12.176], [4.932, 5.23, 7.975], [3.539, 5.602, 5.753], [1.679, 9.95, 10.779], [1.964, 0.884, 13.034], [0.9, 5.006, 5.455], [4.785, 9.592, 10.242], [0.729, 9.043, 9.822], [7.966, 8.044, 10.205], [8.91, 8.09, 12.806], [4.967, 3.49, 6.06], [1.839, 7.519, 5.965], [0.987, 6.998, 18.205], [8.409, 1.913, 5.937], [7.998, 6.759, 7.812], [3.024, 1.074, 8.299], [6.173, 5.243, 22.123], [7.285, 3.494, 21.833], [0.244, 5.053, 18.096], [10.006, 10.491, 21.635], [1.138, 10.44, 17.92], [7.615, 1.744, 23.647], [5.815, 6.424, 15.448], [4.806, 1.741, 23.599], [10.005, 3.486, 21.631], [3.509, 10.491, 23.222], [9.098, 0.48, 18.455], [2.037, 10.49, 21.83], [7.286, 10.496, 21.833], [7.696, 6.186, 16.109], [0.921, 1.74, 22.112], [6.738, 5.115, 19.967], [0.923, 8.741, 22.114], [2.364, 8.742, 23.644], [2.364, 1.743, 23.638], [8.761, 3.491, 23.22], [0.923, 5.24, 22.113], [6.961, 3.439, 18.924], [6.541, 9.929, 17.807], [8.732, 8.55, 19.318], [6.174, 8.745, 22.121], [7.045, 2.675, 12.331], [7.434, 7.008, 19.443], [6.732, 1.695, 19.891], [4.757, 10.494, 21.639], [2.952, 3.75, 19.818], [7.478, 10.256, 19.475], [8.76, 10.493, 23.222], [7.617, 5.242, 23.649], [6.159, 2.737, 15.679], [10.058, 1.742, 23.591], [4.807, 5.242, 23.597], [2.035, 6.991, 21.831], [6.17, 1.744, 22.122], [1.217, 8.803, 20.062], [6.299, 6.87, 17.839], [3.509, 6.99, 23.223], [3.507, 3.491, 23.222], [4.67, 9.833, 17.398], [10.004, 6.99, 21.631], [4.807, 8.74, 23.594], [4.717, 3.394, 18.598], [2.364, 5.241, 23.643], [7.302, 3.772, 14.44], [3.729, 0.824, 18.43], [8.763, 6.991, 23.222], [7.617, 8.747, 23.648], [6.34, 8.634, 20.079], [2.303, 10.473, 19.578], [2.012, 3.558, 18.037], [4.756, 6.991, 21.638], [10.059, 5.239, 23.588], [4.756, 3.491, 21.639], [2.036, 3.493, 21.826], [10.059, 8.736, 23.59], [3.502, 8.758, 18.82], [8.833, 7.825, 16.194], [3.739, 5.708, 19.021], [7.506, 1.996, 17.03], [2.435, 7.168, 19.558], [1.36, 5.163, 19.966], [7.285, 6.994, 21.838], [3.41, 2.379, 17.113], [4.826, 5.478, 17.234], [0.244, 9.676, 15.707], [3.21, 6.178, 16.222], [8.615, 4.407, 12.566], [8.891, 5.93, 18.078], [4.078, 7.459, 14.4], [10.126, 7.86, 14.43], [9.03, 5.873, 14.45], [1.952, 1.882, 20.09], [3.62, 0.499, 14.268], [0.907, 5.342, 16.262], [2.183, 1.243, 15.897], [10.128, 8.69, 17.789], [7.632, 3.633, 13.12], [5.447, 1.838, 13.904], [5.669, 0.808, 11.818], [9.337, 5.382, 13.185], [1.891, 6.18, 15.747], [3.996, 9.224, 15.663], [6.066, 1.776, 12.67], [9.142, 3.262, 18.444], [6.681, 4.401, 17.061], [4.873, 1.174, 16.247], [10.21, 1.726, 16.479], [1.683, 7.074, 14.739]]}, "structure_after_r2SCAN": {"cell_angstrom": [10.5, 10.5, 29.0], "elements": "Si O Si Si Si O O O O Si O O Si O O O O O Si O O Si O O Si Si O Si O Si O O O O Si O O Si O Si O O O Si Si O Si Si Si O Si O O O Si O O O O O O O O Si O O O O O Si O O Hf O Hf O O O O O O Hf O O O Hf Hf O Hf O O Hf Hf Hf O O Hf O Hf O O Hf Hf Hf O Hf O O O Hf O O Hf Hf Hf O O O O O O Hf O O Hf O O O O O O O O O O Hf O O Hf Hf O O O O Lu Lu O O Lu O O Lu B O O B B O B O O O O O", "tags": "00001001110001000001110011011001110110111000011011000011100110111100100022121212221221212222211121112112212222112212212112211122222111111211111111111111111111111111", "positions_angstrom": [[8.664, 9.329, 6.345], [10.185, 8.838, 6.284], [7.684, 6.596, 6.198], [7.259, 2.282, 8.624], [7.921, 8.8, 11.684], [2.057, 10.131, 6.266], [5.978, 1.662, 7.83], [2.332, 5.768, 11.304], [4.317, 6.974, 12.379], [2.809, 2.375, 9.185], [9.453, 3.037, 5.351], [3.985, 9.291, 7.741], [4.941, 5.082, 6.371], [9.895, 9.968, 9.588], [10.035, 4.465, 7.6], [1.264, 8.725, 8.33], [8.048, 9.364, 7.865], [1.68, 3.224, 8.397], [7.469, 8.053, 8.664], [4.103, 9.662, 12.878], [3.607, 7.387, 9.744], [0.698, 0.846, 16.089], [6.226, 5.941, 5.855], [8.746, 0.332, 5.734], [5.238, 4.349, 9.282], [3.824, 6.364, 11.012], [8.416, 2.32, 7.508], [9.175, 0.618, 10.493], [4.189, 3.146, 9.338], [5.539, 1.998, 6.284], [4.389, 0.881, 6.014], [10.487, 5.967, 12.539], [0.506, 7.646, 10.6], [7.994, 1.438, 9.78], [3.386, 0.126, 7.055], [2.382, 2.013, 10.687], [0.31, 5.044, 9.972], [2.026, 5.938, 6.218], [8.427, 10.337, 11.68], [5.203, 9.887, 11.717], [6.734, 3.708, 9.216], [6.88, 1.986, 5.362], [7.811, 8.13, 5.597], [4.512, 8.522, 9.042], [0.859, 4.606, 8.514], [10.382, 1.474, 11.149], [1.417, 0.966, 11.452], [1.22, 8.806, 6.708], [0.772, 6.119, 11.087], [4.947, 5.262, 10.577], [9.922, 4.499, 5.971], [8.8, 5.603, 5.576], [1.813, 5.718, 7.819], [5.887, 7.891, 8.524], [8.937, 2.192, 17.323], [4.31, 4.082, 15.755], [6.394, 8.909, 12.204], [4.932, 5.23, 7.975], [3.539, 5.602, 5.753], [1.649, 9.982, 10.766], [1.807, 0.947, 12.994], [0.9, 5.006, 5.455], [4.788, 9.628, 10.197], [0.722, 9.054, 9.806], [7.914, 8.092, 10.213], [8.83, 8.065, 12.738], [4.967, 3.49, 6.06], [1.839, 7.519, 5.965], [0.85, 7.358, 17.914], [8.409, 1.913, 5.937], [7.998, 6.759, 7.812], [3.024, 1.074, 8.299], [5.903, 5.608, 21.82], [7.015, 3.858, 21.53], [0.108, 5.4, 17.811], [9.736, 10.856, 21.332], [1.011, 10.81, 17.636], [7.346, 2.109, 23.344], [5.724, 6.722, 15.254], [4.537, 2.106, 23.296], [9.735, 3.851, 21.328], [3.239, 10.856, 22.919], [8.994, 0.86, 18.242], [1.767, 10.855, 21.527], [7.017, 10.861, 21.53], [7.597, 6.502, 15.912], [0.652, 2.106, 21.809], [6.513, 5.483, 19.698], [0.653, 9.106, 21.812], [2.095, 9.107, 23.342], [2.094, 2.108, 23.335], [8.491, 3.856, 22.917], [0.653, 5.604, 21.81], [6.866, 3.8, 18.688], [6.449, 10.321, 17.553], [8.568, 8.915, 19.074], [5.904, 9.11, 21.818], [6.989, 2.884, 12.114], [7.278, 7.371, 19.203], [6.556, 2.059, 19.629], [4.487, 10.859, 21.336], [2.759, 4.12, 19.532], [7.356, 10.623, 19.226], [8.49, 10.858, 22.919], [7.348, 5.607, 23.346], [6.046, 3.048, 15.441], [9.789, 2.107, 23.288], [4.538, 5.607, 23.295], [1.765, 7.356, 21.528], [5.901, 2.109, 21.819], [0.991, 9.172, 19.761], [6.136, 7.242, 17.626], [3.24, 7.355, 22.92], [3.237, 3.856, 22.919], [4.561, 10.191, 17.227], [9.734, 7.355, 21.328], [4.537, 9.106, 23.292], [4.559, 3.774, 18.344], [2.094, 5.606, 23.341], [7.225, 3.981, 14.211], [3.578, 1.198, 18.215], [8.493, 7.356, 22.92], [7.347, 9.112, 23.346], [6.155, 9.014, 19.793], [2.122, 10.85, 19.306], [1.862, 3.916, 17.752], [4.486, 7.356, 21.335], [9.789, 5.604, 23.285], [4.486, 3.856, 21.337], [1.766, 3.858, 21.524], [9.789, 9.101, 23.288], [3.337, 9.126, 18.618], [8.759, 8.124, 16.015], [3.542, 6.048, 18.818], [7.397, 2.343, 16.804], [2.256, 7.545, 19.287], [1.132, 5.517, 19.682], [7.015, 7.36, 21.536], [3.29, 2.735, 16.851], [4.723, 5.797, 17.044], [0.154, 9.977, 15.452], [3.116, 6.496, 16.074], [8.526, 4.671, 12.38], [8.729, 6.247, 17.89], [4.028, 7.77, 14.216], [10.112, 8.053, 14.308], [8.955, 6.021, 14.375], [1.719, 2.243, 19.81], [3.559, 0.76, 14.109], [0.796, 5.728, 15.982], [2.071, 1.596, 15.649], [10.016, 9.076, 17.581], [7.559, 3.858, 12.895], [5.353, 2.1, 13.688], [5.673, 0.959, 11.672], [9.284, 5.556, 13.098], [1.842, 6.514, 15.523], [3.891, 9.544, 15.531], [6.016, 1.989, 12.478], [9.067, 3.612, 18.165], [6.579, 4.735, 16.848], [4.76, 1.505, 16.057], [10.064, 2.032, 16.173], [1.714, 7.408, 14.501]]}, "run_times": ["melt and quench of 2 cells with the learned potential PET-MAD, 64 runs (164 atoms): 3,859 to 5,714 s each on 4 vCPUs (AMD EPYC, Intel Xeon).", "r²SCAN relaxation, 127 runs (164 atoms): 118 to 786 s each on 16 vCPUs (AMD EPYC, Intel Xeon).", "HSE06 single point, 4 runs (164 atoms): 453 to 815 s each on 16 vCPUs (AMD EPYC, Intel Xeon)."]}